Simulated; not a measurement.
{"formula": "Fe3B2", "space_group": "P4/mbm", "property": "shifts of the vibrations at Γ with pressure", "method": {"name": "harmonic modes at Γ, from force constants by displacements in r²SCAN, in cells with 2% less and more volume, with the shape and atoms relaxed, in the same magnetic order", "program": "The DFT code, with our own scripts for the modes and their slopes", "known_error": "In our only test on a metal, Sb, the slope was nearly twice the measured one, while in 14 insulators without moments, half of 62 measured slopes, all under 10 cm⁻¹ per GPa, were met within 0.4."}, "notes": ["A Grüneisen parameter is −d ln ν/d ln V, and a slope is that times the frequency over the bulk modulus, both at zero pressure and 0 K.", "In our tests, two codes' Grüneisen parameters differed by up to 0.15 for lines above 170 cm⁻¹, and mostly by up to 0.4 for those from 90 to 150, and none under 90 was compared. For a line near 90 cm⁻¹ that pressure softens fast, they were −5.9 and −4.4.", "In our tests on 20 non-magnetic metals in r²SCAN, 1.5 times the k-points along each axis changed the highest line's Grüneisen parameter by 3% or less in 18, and by 10 and 14% in the other two.", "The k-points can move a metal's low modes far: in our tests a denser mesh raised one by half in one metal, and made a large imaginary one real in another.", "The remaining notes are on the crystal's structure and ground state.", "r²SCAN can give a metal moments that are too large, or that the real one lacks, and can choose the wrong order."], "caution": "Some of these results are doubtful; see the notes after them.", "structure": {"cell": {"a": 5.525, "c": 2.896}, "sites": [["Fe", "2a", 0, 0, 0], ["Fe", "4h", 0.1757, 0.6757, 0.5], ["B", "4g", 0.3848, 0.8848, 0]], "relaxed_in": "r²SCAN", "starting_structure": "a calculated one from the Open Quantum Materials Database"}, "values": {"highest_mode_slope_cm-1_per_GPa": 2.9, "highest_mode_gruneisen_parameter": 0.93, "least_gruneisen_parameter_of_modes_from_50_cm-1": null, "modes": [{"frequency_cm-1": 162, "symmetry": "B1g", "allowed_in": "Raman", "gruneisen_parameter": null, "slope_cm-1_per_GPa": null, "kinetic_energy_and_motion": "Fe 98%"}, {"frequency_cm-1": 216, "symmetry": "A1g", "allowed_in": "Raman", "gruneisen_parameter": 1.3, "slope_cm-1_per_GPa": 1.2, "kinetic_energy_and_motion": "Fe 98%"}, {"frequency_cm-1": 222, "symmetry": "Eu", "allowed_in": "infrared", "gruneisen_parameter": 0.71, "slope_cm-1_per_GPa": 0.7, "kinetic_energy_and_motion": "Fe 98%"}, {"frequency_cm-1": 228, "symmetry": "A1u", "allowed_in": "neither Raman nor infrared", "gruneisen_parameter": 1.23, "slope_cm-1_per_GPa": 1.2, "kinetic_energy_and_motion": "Fe 100%"}, {"frequency_cm-1": 232, "symmetry": "Eg", "allowed_in": "Raman", "gruneisen_parameter": 1.79, "slope_cm-1_per_GPa": 1.8, "kinetic_energy_and_motion": "Fe 98%"}, {"frequency_cm-1": 239, "symmetry": "B1u", "allowed_in": "neither Raman nor infrared", "gruneisen_parameter": 1.81, "slope_cm-1_per_GPa": 1.8, "kinetic_energy_and_motion": "Fe 97%"}, {"frequency_cm-1": 245, "symmetry": "B2g", "allowed_in": "Raman", "gruneisen_parameter": 1.16, "slope_cm-1_per_GPa": 1.2, "kinetic_energy_and_motion": "Fe 100%"}, {"frequency_cm-1": 264, "symmetry": "A2u", "allowed_in": "infrared", "gruneisen_parameter": 1.29, "slope_cm-1_per_GPa": 1.4, "kinetic_energy_and_motion": "Fe 95%"}, {"frequency_cm-1": 283, "symmetry": "Eu", "allowed_in": "infrared", "gruneisen_parameter": 1.23, "slope_cm-1_per_GPa": 1.5, "kinetic_energy_and_motion": "Fe 95%"}, {"frequency_cm-1": 285, "symmetry": "A2g", "allowed_in": "neither Raman nor infrared", "gruneisen_parameter": 0.73, "slope_cm-1_per_GPa": 0.9, "kinetic_energy_and_motion": "Fe 98%"}, {"frequency_cm-1": 319, "symmetry": "Eu", "allowed_in": "infrared", "gruneisen_parameter": 1.49, "slope_cm-1_per_GPa": 2.0, "kinetic_energy_and_motion": "Fe 98%"}, {"frequency_cm-1": 487, "symmetry": "A2u", "allowed_in": "infrared", "gruneisen_parameter": 1.81, "slope_cm-1_per_GPa": 3.7, "kinetic_energy_and_motion": "B 83%, Fe 17%; shifts B₂ groups"}, {"frequency_cm-1": 488, "symmetry": "B1u", "allowed_in": "neither Raman nor infrared", "gruneisen_parameter": 1.77, "slope_cm-1_per_GPa": 3.6, "kinetic_energy_and_motion": "B 97%; shifts B₂ groups"}, {"frequency_cm-1": 492, "symmetry": "Eg", "allowed_in": "Raman", "gruneisen_parameter": 1.42, "slope_cm-1_per_GPa": 3.0, "kinetic_energy_and_motion": "B 98%; turns B₂ groups"}, {"frequency_cm-1": 505, "symmetry": "Eu", "allowed_in": "infrared", "gruneisen_parameter": 1.57, "slope_cm-1_per_GPa": 3.3, "kinetic_energy_and_motion": "B 88%; shifts B₂ groups"}, {"frequency_cm-1": 547, "symmetry": "A2g", "allowed_in": "neither Raman nor infrared", "gruneisen_parameter": 1.17, "slope_cm-1_per_GPa": 2.7, "kinetic_energy_and_motion": "B 98%; turns B₂ groups"}, {"frequency_cm-1": 547, "symmetry": "B1g", "allowed_in": "Raman", "gruneisen_parameter": 1.52, "slope_cm-1_per_GPa": 3.5, "kinetic_energy_and_motion": "B 98%; turns B₂ groups"}, {"frequency_cm-1": 565, "symmetry": "Eu", "allowed_in": "infrared", "gruneisen_parameter": 1.48, "slope_cm-1_per_GPa": 3.5, "kinetic_energy_and_motion": "B 91%; shifts B₂ groups"}, {"frequency_cm-1": 696, "symmetry": "A1g", "allowed_in": "Raman", "gruneisen_parameter": 0.98, "slope_cm-1_per_GPa": 2.9, "kinetic_energy_and_motion": "B 98%; stretches B–B"}, {"frequency_cm-1": 739, "symmetry": "B2g", "allowed_in": "Raman", "gruneisen_parameter": 0.93, "slope_cm-1_per_GPa": 2.9, "kinetic_energy_and_motion": "B 100%; stretches B–B"}], "bulk_modulus_GPa": 237, "percent_change_of_axes_for_1_percent_of_volume": {"a": 0.3, "c": 0.41}}, "ground_state": {"method": "r²SCAN", "program": "dft", "energy_above_hull_meV_per_atom": 0, "magnetic_order": "ferromagnetic"}, "notes_on_the_results": {"notes": ["The line at 162 cm⁻¹ moves too unevenly on the two sides to have a single slope. Squeezing and stretching give Grüneisen parameters of 2.64 and 1.42. Any other figure for such a line is the mean of the two sides', and counts as no value.", "If it's really a metal, free electrons largely hide the infrared lines.", "A separate calculation of its harmonic spectrum, by frozen waves, found no imaginary mode at its own wavevectors."]}, "run_times": {"this_property": ["r²SCAN relaxation in a fixed cell, 5 runs (10 atoms, 980 k-points, spin-polarised): from 9 s (1 step) to 19 s (3 steps) on 16 vCPUs (AMD EPYC), summing to 75 s.", "r²SCAN finite-difference Γ-point phonons with their ground state, 3 runs (10 atoms, 980 k-points, spin-polarised): 6.8 to 7.3 min each on 16 vCPUs, summing to 21 min.", "Together these used 6.0 vCPU-hours."]}}